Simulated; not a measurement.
{"series": "Reduction of M(V) with 2 × chloride, at a net charge of −2, to M(IV), with a proton for each electron", "what_changes": "the element M", "about": "These values are gathered from the members' own records, and the series may have further members that aren't given here. A pair of members is compared in the methods that have both. The methods disagree on it if two put it in opposite orders, each by more than any stated margin, and it's otherwise too close to tell if one is within that margin. Signs are counted likewise. A percentage is null where the mean size is within the margin. Agreement between methods doesn't show that they're right.", "quantities": [{"quantity": "standard potential against the hydrogen electrode, in V, with 12 outer waters", "methods_and_checks": ["Single points in def2-TZVPD and SMD water, with any CCSD(T) in a local approximation (DLPNO) and near its basis limit, on B3LYP-D4's structures and vibrations of the lowest forms that a learned potential proposed, at 25 °C. Any CCSD(T) has ωB97M-V's outer waters. All methods share their arrangements, which scatter by about 6 kJ/mol a solute, so small differences between members may be chance. Against 76 potentials that were measured, or follow from measured constants, ωB97M-V's values with 12 outer waters were 0.20 V off on average (34% of their mean size), with a mean error of +0.12. The other methods' average misses were: PBE0-D3(BJ) 0.19, r²SCAN-D4 0.31, CCSD(T) 0.08 (on 12). Between like-charged cases that differ only in the ion or the ligand, the 104 changes were off by 35% of their measured mean size, and 96% of the 83 of 0.2 V or more had the right sign. Within one oxidation state, the 46 changes were off by 14% of their measured mean size, and 100% of the 35 of 0.2 V or more had the right sign. The check of ωB97M-V, whose marks were 0.3 V, 50% and 85%, was passed."], "members": [{"member": "V", "note": "[VO₂Cl₂(OH)]²⁻ + H⁺ + e⁻ ⇌ [VOCl₂(OH)₂]²⁻.", "ωB97M-V": 1.11, "PBE0-D3(BJ)": 0.97, "r²SCAN-D4": 0.44}, {"member": "Mo", "note": "[MoOCl₂(OH)₃]²⁻ + H⁺ + e⁻ ⇌ [MoCl₂(OH)₄]²⁻.", "ωB97M-V": 0.02, "PBE0-D3(BJ)": -0.09, "r²SCAN-D4": -0.35}], "agreement": {"margin": 0.05, "all methods": {"on_each_member's_sign": {"agree": 1, "disagree": 0, "too_close_to_tell": 1}, "on_each_pair's_order": {"agree": 1, "disagree": 0}}, "PBE0-D3(BJ) against ωB97M-V": {"on_each_member's_sign": {"agree": 1, "disagree": 0, "too_close_to_tell": 1}, "on_each_pair's_order": {"agree": 1, "disagree": 0}, "mean_difference": -0.125, "mean_absolute_difference_as_percent_of_the_mean_size": 22.1, "mean_absolute_difference_in_changes_between_members_as_percent_of_their_mean_size": 2.8}, "r²SCAN-D4 against ωB97M-V": {"on_each_member's_sign": {"agree": 1, "disagree": 0, "too_close_to_tell": 1}, "on_each_pair's_order": {"agree": 1, "disagree": 0}, "mean_difference": -0.52, "mean_absolute_difference_as_percent_of_the_mean_size": 92.0, "mean_absolute_difference_in_changes_between_members_as_percent_of_their_mean_size": 27.5}}}, {"quantity": "standard potential against the hydrogen electrode, in V, with no outer waters", "methods_and_checks": ["Single points in def2-TZVPD and SMD water, with any CCSD(T) in a local approximation (DLPNO) and near its basis limit, on B3LYP-D4's structures and vibrations of the lowest forms that a learned potential proposed, at 25 °C. Each species' form was chosen by ωB97M-V, allowing for outer waters, and so needn't be its lowest without them, or in another method. Against 76 potentials that were measured, or follow from measured constants, ωB97M-V's values with no outer waters were 0.47 V off on average (83% of their mean size), with a mean error of +0.43. The other methods' average misses were: PBE0-D3(BJ) 0.36, r²SCAN-D4 0.27, LC-ωPBE-D3(BJ) 0.44, CCSD(T) 0.29 (on 12). Between like-charged cases that differ only in the ion or the ligand, the 104 changes were off by 29% of their measured mean size, and 99% of the 83 of 0.2 V or more had the right sign. Within one oxidation state, the 46 changes were off by 18% of their measured mean size, and 100% of the 35 of 0.2 V or more had the right sign. The check of ωB97M-V, whose marks were 0.3 V, 50% and 85%, was missed."], "members": [{"member": "V", "note": "[VO₂Cl₂(OH)]²⁻ + H⁺ + e⁻ ⇌ [VOCl₂(OH)₂]²⁻.", "ωB97M-V": 0.99, "PBE0-D3(BJ)": 0.84, "r²SCAN-D4": 0.32, "LC-ωPBE-D3(BJ)": 0.99}, {"member": "Mo", "note": "[MoOCl₂(OH)₃]²⁻ + H⁺ + e⁻ ⇌ [MoCl₂(OH)₄]²⁻.", "ωB97M-V": 0.01, "PBE0-D3(BJ)": -0.1, "r²SCAN-D4": -0.39, "LC-ωPBE-D3(BJ)": 0.08}], "agreement": {"margin": 0.05, "all methods": {"on_each_member's_sign": {"agree": 1, "disagree": 1}, "on_each_pair's_order": {"agree": 1, "disagree": 0}}, "PBE0-D3(BJ) against ωB97M-V": {"on_each_member's_sign": {"agree": 1, "disagree": 0, "too_close_to_tell": 1}, "on_each_pair's_order": {"agree": 1, "disagree": 0}, "mean_difference": -0.13, "mean_absolute_difference_as_percent_of_the_mean_size": 26.0, "mean_absolute_difference_in_changes_between_members_as_percent_of_their_mean_size": 4.1}, "r²SCAN-D4 against ωB97M-V": {"on_each_member's_sign": {"agree": 1, "disagree": 0, "too_close_to_tell": 1}, "on_each_pair's_order": {"agree": 1, "disagree": 0}, "mean_difference": -0.535, "mean_absolute_difference_as_percent_of_the_mean_size": 107.0, "mean_absolute_difference_in_changes_between_members_as_percent_of_their_mean_size": 27.6}, "LC-ωPBE-D3(BJ) against ωB97M-V": {"on_each_member's_sign": {"agree": 1, "disagree": 0, "too_close_to_tell": 1}, "on_each_pair's_order": {"agree": 1, "disagree": 0}, "mean_difference": 0.035, "mean_absolute_difference_as_percent_of_the_mean_size": 7.0, "mean_absolute_difference_in_changes_between_members_as_percent_of_their_mean_size": 7.1}}}]}